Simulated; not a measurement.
{"formula": "KBaPaO4", "space_group": "I4mm", "property": "effective masses", "method": {"name": "r²SCAN without spin–orbit coupling or phonons, as the bare bands' conductivity masses, averaged over each edge's carriers at 300 K", "program": "The DFT code and BoltzTraP2 26.3.1"}, "notes": ["A carrier's mass is the harmonic mean over directions.", "The distance to the next band is the least at one k-point, among the states within 0.1 eV of the edge.", "A density-of-states mass gives the effective density of states at 300 K, and can lie under the conductivity mass where a band isn't parabolic.", "Values are capped at 50 mₑ. A heavier mass is only rough, and the interpolation's noise can make it far too light.", "In reality an actinide's 5f bands are much changed by spin–orbit coupling and by correlation, which are left out, so the figures for any edge that is made of them are only a rough guide.", "Coordinates of k are in the reciprocal axes of the conventional cell.", "The remaining notes are on the crystal's structure and ground state.", "Few compounds of Pa have been made, so a missing competing phase is likelier than usual.", "Where empty 5f levels set the gap, that in r²SCAN can be far narrower than a hybrid functional's, and we haven't tested it against measurement.", "With spin–orbit coupling a gap in r²SCAN is usually too narrow, so it needn't be nearer the real one than the gap without."], "caution": "Some of these results are doubtful; see the notes after them.", "structure": {"cell": {"a": 4.423, "c": 13.404}, "sites": [["K", "2a", 0, 0, 0], ["Ba", "2a", 0, 0, 0.3013], ["Pa", "2a", 0, 0, 0.6463], ["O", "2a", 0, 0, 0.491], ["O", "2a", 0, 0, 0.8036], ["O", "4b", 0, 0.5, 0.1578]], "relaxed_in": "r²SCAN", "starting_structure": "a calculated one from the Alexandria database"}, "values": {"electron_mass_mₑ": 38, "electron_masses_by_direction_mₑ": {"in the ab plane": 28, "along c": "over 50"}, "electron_density_of_states_mass_mₑ": 32, "effective_density_of_conduction_states_at_300_K_per_cm3": 4.6e+21, "conduction_bottom_at": "near k = (0.32, 0.32, 1)", "distance_to_the_next_conduction_band_eV": 0.25, "hole_mass_mₑ": 6.1, "hole_masses_by_direction_mₑ": {"in the ab plane": 7.2, "along c": 4.7}, "hole_density_of_states_mass_mₑ": 7.6, "effective_density_of_valence_states_at_300_K_per_cm3": 5.2e+20, "valence_top_at": "zone-boundary point k = (0, 0, 1)", "distance_to_the_next_valence_band_eV": 0.19}, "ground_state": {"method": "r²SCAN", "program": "dft", "energy_above_hull_meV_per_atom": 0, "magnetic_order": "none"}, "notes_on_the_results": {"notes": ["The conduction band comes within 0.02 eV of its bottom at the zone-boundary point k = (0, 0, 1) too.", "Electrons, whose edge lies at a point near k = (0.32, 0.32, 1): 28.3 mₑ in the ab plane and 130 along c, with a harmonic mean of 38.2. Their band comes within 0.02 eV of that edge at the zone-boundary point k = (0, 0, 1), where the gap counts as direct. Their density-of-states mass, with all bands and valleys, is 32.2 mₑ. At the edge's own wavevector, the next band lies 0.41 eV higher. Among the states within 0.1 eV of the edge, that vertical distance falls to about 0.25 eV.", "HSE06 puts the conduction bottom at Γ, so the electrons' masses may differ from these."], "on_the_method": {"known_error": "We have no test on bands as narrow as its electrons' and holes', whose masses depend strongly on the functional, and whose real carriers often hop as small polarons."}}, "run_times": {"this_property": ["r²SCAN single point with band energies, 4 runs (7 atoms, 75 k-points): from 5 s (bands at 2 k-points) to 23 s (bands at 186 k-points) on 4 vCPUs (Intel Xeon), summing to 46 s.", "r²SCAN single point with band energies, 2 runs (7 atoms, 75 k-points, bands at 320 k-points): 7 to 14 s each on 16 vCPUs.", "BoltzTraP2, band interpolation and Boltzmann transport (7 atoms, 7 bands, 292 irreducible k-points): 9 s on 4 vCPUs (AMD EPYC).", "Together these used 9.3 vCPU-minutes."]}}